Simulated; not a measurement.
{"formula": "Mn2NbO3(PO4)", "space_group": "Cm", "property": "lattice thermal conductivity", "of": {"temperature_K": 300}, "method": {"name": "the phonons' Boltzmann equation with three-phonon, four-phonon and isotope scattering but none by spins, and wave-like tunnelling between branches, on forces from r²SCAN+U", "program": "The DFT code, phono3py 4.13 and FourPhonon 1.3, with our own scripts for the force constants", "known_error": "In our test of r²SCAN near 300 K on 44 crystals that are bonded in three dimensions, it lay typically 13% above single crystals' measured values and 50% above polycrystals', and one in ten was off by a factor of 2. None of those was a metal or a magnet, or held hydrogen."}, "notes": ["The crystal is taken as perfectly ordered, and any mixing of its elements on one kind of site, as in a solid solution, would usually lower the conductivity, and greatly if their masses differ widely.", "The conductivity is a mean over directions, for the perfect lattice as it is at 0 K, whether or not that survives to this temperature.", "The force constants were fitted to the forces in 70 randomly displaced supercells, with Born charges found by perturbation theory with PBEsol+U, on the crystal as relaxed in that, with a U of 3.9 eV on Mn.", "The forces are those of the antiferromagnetic state that was calculated, at 0 K. Heat that the spins carry is left out, and so is their scattering of phonons. That scattering would lower the lattice's part, above all where the spins are disordered. In our test at 300 K, MnF₂, MnO and MnTe, and NiO and Fe₂O₃ with a U, came out at 0.7 to 1.4 times their measured conductivities, but Cr₂O₃ at 3.4 times.", "The strongest bonds set the cubic forces' share, which says little of a loosely held atom.", "The carriers' medians are weighted by the heat that each mode carries, and that of the free path needn't be the product of the other two. These medians follow whichever modes still carry the heat, so more scattering can raise them.", "Branches are counted from the lowest at each wavevector.", "The phonons' mesh has 770 wavevectors, and a listed mode's share of the heat is that of all its equivalent wavevectors together. The modes nearest Γ also stand for the longer waves that the mesh misses, so their shares, and those of the lowest frequencies, depend on the mesh.", "Tunnelling between branches is in the conductivity, and is left out of the shares of the heat and of the medians.", "An element's sites are numbered in the order in which the structure lists them.", "The heat capacity and the diffusivity too are the vibrations' alone.", "Wavevectors q are in the reciprocal axes of the conventional cell.", "The remaining notes are on the crystal's structure and ground state.", "In our tests on oxides of divalent Mn or Ni, the gap in r²SCAN with a U was mostly too narrow, by up to 1.8 eV.", "r²SCAN+U can choose the wrong magnetic order, or give one to a crystal that really has none."], "values": {"conductivity_W_per_m_K": 2.5, "conductivity_by_axis_W_per_m_K": {"a": 2.7, "b": 2.2, "c": 2.6}, "principal_conductivities_W_per_m_K": [2.2, 2.3, 2.9], "isotopically_pure_conductivity_W_per_m_K": 2.5, "conductivity_in_100_nm_grains_W_per_m_K": 2.0, "conductivity_by_axis_within_one_100_nm_grain_W_per_m_K": {"a": 2.3, "b": 1.8, "c": 2.1}, "frequency_below_which_heat_is_carried_in_100_nm_grains_cm-1": {"50%": 71, "90%": 251}, "percent_of_heat_by_the_lowest_three_branches_in_100_nm_grains": 72, "lattice_thermal_diffusivity_mm2_per_s": 1.1, "isochoric_heat_capacity_MJ_per_m3_K": 2.33, "heat_carriers": {"median_free_path_nm": 14, "median_speed_km_per_s": 3.0, "median_lifetime_ps": 4.2, "percent_of_heat_capacity_that_carries_half_the_heat": 0.84}, "frequency_below_which_heat_is_carried_cm-1": {"50%": 64, "90%": 199}, "percent_of_heat_by_frequency_cm-1": {"0 to 50": 36, "50 to 100": 41, "100 to 150": 9, "150 to 200": 5, "200 to 250": 2, "250 to 300": 2, "300 to 350": 2, "over 350": 4}, "percent_of_heat_by_branch": {"1": 30, "2": 25, "3": 23, "4": 3, "5": 2, "6": 1, "7 to 33": 16}, "modes_that_carry_the_most_heat": [{"branch": 1, "at": "q = (1/7, 1/5, 0)", "equivalent_wavevectors": 4, "frequency_cm-1": 31, "speed_km_per_s": 3.5, "lifetime_ps": 26, "percent_of_heat": 3.7}, {"branch": 3, "at": "q = (0, 0, 1/11)", "equivalent_wavevectors": 2, "frequency_cm-1": 36, "speed_km_per_s": 5.8, "lifetime_ps": 17, "percent_of_heat": 3.1}, {"branch": 3, "at": "q = (1/7, 0, 0)", "equivalent_wavevectors": 2, "frequency_cm-1": 60, "speed_km_per_s": 7.7, "lifetime_ps": 6.8, "percent_of_heat": 2.8}, {"branch": 1, "at": "q = (0, 1/5, 1/11)", "equivalent_wavevectors": 4, "frequency_cm-1": 24, "speed_km_per_s": 2.5, "lifetime_ps": 35, "percent_of_heat": 2.6}, {"branch": 3, "at": "q = (1/7, 1/5, 0)", "equivalent_wavevectors": 4, "frequency_cm-1": 69, "speed_km_per_s": 6.6, "lifetime_ps": 4.2, "percent_of_heat": 2.2}, {"branch": 3, "at": "q = (0, 1/5, 0)", "equivalent_wavevectors": 2, "frequency_cm-1": 42, "speed_km_per_s": 5.2, "lifetime_ps": 9.9, "percent_of_heat": 2.0}, {"branch": 2, "at": "q = (1/7, 0, −1/11)", "equivalent_wavevectors": 2, "frequency_cm-1": 30, "speed_km_per_s": 3.5, "lifetime_ps": 25, "percent_of_heat": 1.9}, {"branch": 3, "at": "q = (0, 1/5, 1/11)", "equivalent_wavevectors": 4, "frequency_cm-1": 61, "speed_km_per_s": 5.7, "lifetime_ps": 4.6, "percent_of_heat": 1.7}], "heat_capacity_weighted_anharmonic_linewidth_percent_of_frequency": 3.8, "cubic_forces_at_classical_thermal_displacements_percent_of_harmonic": 14, "four_phonon_percent_of_heat_carrying_phonons_scattering": 14, "tunnelling_percent_of_conductivity": 15}, "structure": {"cell": {"a": 6.532, "b": 8.741, "c": 5.048, "beta": 102.16}, "sites": [["Mn", "4b", 0, 0.1947, 0], ["Nb", "2a", 0.2504, 0, 0.5853], ["P", "2a", 0.7302, 0, 0.3962], ["O", "2a", 0.1207, 0, 0.2209], ["O", "2a", 0.5364, 0, 0.529], ["O", "2a", 0.9209, 0, 0.6405], ["O", "4b", 0.2277, 0.3548, 0.2252], ["O", "4b", 0.2596, 0.1767, 0.7864]], "relaxed_in": "r²SCAN+U (U = 1.7 eV on Mn)", "starting_structure": "a calculated one from the Open Quantum Materials Database"}, "ground_state": {"method": "r²SCAN+U", "program": "dft", "energy_above_hull_meV_per_atom": 31, "magnetic_order": "antiferromagnetic"}, "notes_on_the_results": {"notes": ["The direction of the lowest principal value lies along b.", "The conductivity would be 15% higher without four-phonon scattering, and unchanged in the relaxation-time approximation.", "Our own correction for the longest sound waves, which phono3py's mesh samples poorly, gives 12% of the conductivity.", "The grains' walls are taken to scatter every phonon. The conductivity in grains includes 0.38 W/(m K) of tunnelling, which was calculated again with the walls' scattering added to the modes' widths. The values by axis within one grain include tunnelling.", "Tunnelling isn't calculated again for the mean values without four-phonon scattering and with one isotope of each element, but is held at 0.38 W/(m K).", "By the fitted force constants, the lowest optical mode at Γ is 102 cm⁻¹, with 42% of its kinetic energy on O (32% on O4), 39% on Mn and 16% on Nb; and the lowest mode of the waves that double the cell, at q = (1/2, 1/2, 1/2), is 64 cm⁻¹, with 43% of its kinetic energy on O (16% on O2 and 13% on O4), 27% on Mn and 20% on Nb. A mode can be low because its atoms are heavy, so these shares needn't show which atom is held most loosely.", "A separate calculation of its harmonic spectrum, by frozen waves, found no imaginary mode at its own wavevectors."]}, "run_times": {"this_property": ["Drawing of randomly displaced supercells: 2 s on 4 vCPUs (AMD EPYC).", "r²SCAN+U single point, 74 runs (spin-polarised): from 13 s (88 atoms, 2 k-points) to 65 s (110 atoms, 4 k-points) on 16 vCPUs (Intel Xeon), summing to 44 min.", "PBEsol+U single point (22 atoms, 36 k-points, spin-polarised): 40 s on 4 vCPUs (Intel Xeon).", "PBEsol+U single point (22 atoms, 147 k-points, spin-polarised): 26 s on 16 vCPUs (Intel Xeon).", "PBEsol+U relaxation (22 atoms, 36 k-points, spin-polarised, 6 steps): 19 s on 16 vCPUs (Intel Xeon).", "PBEsol+U single point with band energies, 3 runs (22 atoms, 147 k-points, spin-polarised): from 41 s (bands at 44 k-points) to 66 s (bands at 80 k-points) on 16 vCPUs (Intel Xeon), summing to 2.5 min.", "PBEsol+U DFPT permittivity and Born charges with their ground state (22 atoms, 36 k-points, further k-points of its own for the field's response, spin-polarised): 91 s on 16 vCPUs (Intel Xeon).", "phono3py and FourPhonon, phonon Boltzmann transport with three-phonon scattering and randomly sampled four-phonon processes, after a fit of force constants to given forces (11 atoms, 770 three-phonon q-points): 6.7 min on 16 vCPUs (AMD EPYC).", "Together these used 15 vCPU-hours."]}}